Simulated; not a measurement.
{"material": "amorphous SiO₂/largely crystalline HfO₂ with an oxide layer of 75% Hg and 25% Ta", "family": "dipole layers between amorphous silica and largely crystalline hafnia", "design": {"dopant": "Hg", "codopant": "Ta", "share": 25}, "added_cations_1e14_per_cm2": {"Hg": 5.44, "Ta": 1.81}, "method": "Learned potentials made this structure. NEP89 quenched the two films, and PET-MAD relaxed them, and then, with every mass set to 25 u, melted the middle of the stack at 5000 K, held it at 3200 K for 4.5 ps, cooled it to 1400 K in 9 ps and then to 100 K, and relaxed it. r²SCAN at 500 eV (PAW, Γ point, dipole correction) then relaxed it for up to 12 steps, towards 0.12 eV/Å. Atoms tagged 0 stayed where the potentials put them, and those tagged 2 moved as one body. The undoped stacks' and crystalline oxides' values were calculated beforehand in the DFT code, with the same PAW files. A threshold shift is the vacuum step of a blank, which is the same stack with a layer of HfO₂, less this stack's.", "check_against_measurements": "This method missed its check: for six elements, differences between mean shifts were 0.32 V off, where 0.25 was allowed and predicting no change gives 0.44. That supports a large change's direction, and not its size. The other quantities are unchecked. No measured shift was compared for Hg.", "limits": "There is no silicon channel, gate metal or fixed charge, and the layer was put at the interface by hand. The potentials have no explicit long-range electrostatics. PET-MAD's energies favour large dipoles more than r²SCAN's do, so it probably exaggerates differences between layers. The slab's free faces can set its gap. The melt's height is fixed by an assumed volume for each oxide, which the added thickness mostly repeats.", "note": "This is one small glass. Its step scatters from glass to glass by 0.6 to 1.2 V, depending on the layer, so only the mean of many is a prediction. A state's shares are as the DFT code divides it among the atoms, and another division would give other shares.", "zero_of_the_shifts": "The blank only adds HfO₂ to HfO₂, which should shift nothing, yet its vacuum step lies 0.26 ± 0.05 V from that of the stack with no layer, for an unknown cause. So the zero of these shifts is unsure by about that much, and those from the blank were mostly more negative than the measured ones.", "r2SCAN": {"vacuum_step_hafnia_less_silica_eV": -0.924, "slab_gap_eV": 2.532, "highest_filled_state_shares": {"Si": 0.0, "O": 0.95, "Hf": 0.04, "Hg": 0.0, "Ta": 0.0}, "lowest_empty_state_shares": {"Si": 0.03, "O": 0.5, "Hf": 0.01, "Hg": 0.45, "Ta": 0.01}, "threshold_shift_V": -1.098, "largest_force_left_eV_per_angstrom": 0.077, "dopants": {"Hg": {"effective_coordination_number": 2.19, "oxygen_bond_angstrom": 2.04, "share_of_its_oxygens_on_Si": 0.5, "share_of_its_oxygens_on_Hf": 0.4}, "Ta": {"effective_coordination_number": 4.77, "oxygen_bond_angstrom": 1.926, "share_of_its_oxygens_on_Si": 0.3, "share_of_its_oxygens_on_Hf": 0.5}}, "Si_O_Si_bridges": 44, "oxygens_on_one_Si": 8, "O_O_bonds": 0}, "structure_from_the_learned_potentials": {"cell_angstrom": [10.5, 10.5, 29.0], "elements": "Si O Si O Si O Si Si O O O Si O Si O O O Si O O O O Si O Si O O O O Si O O O O O O Si Si Si Si Si O O O O O Si O O O O O O O O O Si O O O Si Si O O O Si O Si O O Si Si O O Hf Hf O O Hf O Hf O O O O Hf Hf O Hf O Hf O O Hf O O O O O Hf O Hf O O O O Hf O O O O Hf O O Hf O O Hf Hf O O Hf O Hf Hf O Hf O O O Hf O O O Hf O O O O O O Hf Hf O O O O Hg O Hg O O Ta Hg O Hg O Hg Ta O Hg O O", "tags": "0101000011111101111111011001100100101110100001111000001000010100110100101212211221211221122211122111212111112212111122111222121212212212221212221111111111111111111", "positions_angstrom": [[3.743, 9.258, 7.137], [5.429, 3.701, 10.743], [0.996, 9.025, 6.296], [3.703, 1.722, 10.762], [5.669, 6.847, 7.303], [3.729, 0.395, 7.351], [1.188, 6.043, 5.976], [9.689, 3.949, 5.745], [7.424, 9.66, 12.009], [3.56, 6.771, 14.421], [10.101, 3.996, 12.626], [8.744, 1.274, 9.219], [1.472, 8.453, 10.523], [1.608, 4.024, 10.491], [6.398, 7.084, 8.728], [6.056, 8.066, 13.666], [1.787, 8.348, 13.213], [1.011, 4.613, 13.183], [0.317, 4.605, 9.747], [8.982, 10.412, 10.035], [5.605, 5.137, 12.965], [5.201, 0.004, 12.998], [3.985, 4.706, 6.098], [9.311, 1.497, 12.682], [2.18, 1.136, 10.806], [5.349, 4.508, 5.172], [6.988, 3.467, 7.005], [8.931, 2.51, 10.301], [4.445, 1.642, 16.485], [10.188, 5.199, 8.41], [9.614, 4.097, 7.372], [10.024, 9.138, 12.104], [8.946, 6.193, 8.695], [3.477, 3.138, 6.336], [1.851, 4.942, 11.809], [4.702, 2.614, 8.418], [6.462, 4.536, 11.685], [6.515, 9.592, 13.318], [4.256, 3.005, 9.901], [4.295, 1.884, 7.033], [9.035, 2.889, 11.922], [2.595, 9.152, 5.988], [4.532, 5.652, 7.348], [8.241, 4.316, 5.039], [0.747, 9.041, 7.906], [2.998, 4.032, 9.682], [1.993, 7.278, 14.407], [8.358, 7.928, 10.398], [9.8, 4.909, 16.561], [8.18, 1.117, 6.001], [0.695, 7.567, 5.629], [9.844, 1.242, 8.011], [0.072, 10.287, 5.807], [0.232, 5.026, 5.159], [1.902, 0.284, 9.463], [2.716, 5.594, 5.572], [6.854, 4.629, 5.854], [5.634, 1.477, 6.221], [7.288, 1.22, 8.412], [7.591, 3.543, 12.271], [9.772, 1.103, 6.359], [8.709, 9.294, 11.151], [5.046, 8.304, 6.8], [3.22, 8.6, 8.53], [7.2, 5.64, 10.761], [7.704, 6.692, 9.628], [6.85, 6.189, 6.364], [1.812, 9.193, 9.122], [0.929, 5.877, 7.587], [10.278, 2.436, 5.561], [1.136, 9.129, 11.978], [7.044, 1.832, 6.916], [9.473, 7.954, 16.364], [2.987, 3.048, 21.948], [5.318, 1.368, 18.597], [1.738, 6.54, 23.534], [5.841, 4.794, 23.958], [7.361, 6.176, 15.167], [2.572, 9.906, 19.791], [0.591, 4.791, 23.961], [1.738, 3.042, 23.534], [4.135, 1.344, 20.259], [8.236, 3.041, 21.948], [4.397, 6.542, 18.466], [6.832, 1.276, 20.072], [9.65, 8.29, 22.43], [6.988, 3.042, 23.535], [4.19, 4.778, 20.308], [2.731, 3.031, 19.856], [0.594, 8.291, 23.955], [4.4, 8.294, 22.43], [5.515, 10.044, 22.145], [1.6, 1.226, 19.979], [5.52, 4.738, 18.594], [9.368, 2.968, 18.417], [0.593, 1.292, 23.957], [8.235, 6.545, 21.948], [9.394, 1.196, 20.28], [1.669, 7.909, 15.862], [5.235, 8.475, 18.455], [3.034, 4.796, 23.906], [8.191, 6.611, 19.86], [0.264, 6.539, 22.145], [7.245, 6.087, 17.933], [4.08, 8.33, 20.279], [0.988, 5.997, 14.054], [7.952, 10.013, 19.814], [9.235, 8.368, 20.355], [0.266, 3.042, 22.144], [2.985, 10.042, 21.947], [6.448, 10.157, 18.188], [9.651, 4.79, 22.431], [0.372, 1.343, 16.315], [4.098, 3.198, 18.399], [0.099, 1.274, 18.558], [1.629, 8.047, 19.566], [8.285, 1.296, 23.906], [1.737, 10.041, 23.532], [0.68, 8.046, 17.619], [1.384, 3.012, 18.229], [3.935, 10.052, 18.336], [9.651, 1.293, 22.43], [5.843, 1.292, 23.96], [6.987, 6.543, 23.533], [7.95, 3.008, 19.838], [3.035, 8.292, 23.905], [2.855, 6.445, 19.842], [3.035, 1.294, 23.9], [6.873, 4.82, 20.072], [8.282, 4.794, 23.903], [4.4, 4.794, 22.431], [6.811, 8.168, 19.697], [8.286, 8.293, 23.906], [8.235, 10.044, 21.949], [0.128, 4.636, 18.567], [5.514, 3.043, 22.146], [2.986, 6.543, 21.948], [5.844, 8.295, 23.957], [6.588, 2.995, 18.239], [0.262, 10.041, 22.144], [9.087, 10.333, 18.134], [4.403, 1.292, 22.429], [6.989, 10.043, 23.535], [5.514, 6.544, 22.143], [1.973, 3.542, 14.004], [1.619, 4.792, 20.058], [5.037, 5.109, 16.078], [4.837, 0.847, 14.724], [1.64, 6.09, 17.872], [2.405, 1.558, 16.35], [7.3, 10.306, 14.553], [1.184, 9.976, 18.133], [8.605, 6.29, 16.588], [8.18, 10.144, 16.325], [1.26, 2.475, 10.881], [3.888, 4.166, 13.506], [5.454, 7.96, 16.4], [10.092, 1.476, 14.486], [5.524, 6.794, 14.991], [1.79, 0.141, 12.032], [3.061, 5.296, 16.611], [9.724, 6.636, 18.462], [9.402, 4.786, 20.254]]}, "structure_after_r2SCAN": {"cell_angstrom": [10.5, 10.5, 29.0], "elements": "Si O Si O Si O Si Si O O O Si O Si O O O Si O O O O Si O Si O O O O Si O O O O O O Si Si Si Si Si O O O O O Si O O O O O O O O O Si O O O Si Si O O O Si O Si O O Si Si O O Hf Hf O O Hf O Hf O O O O Hf Hf O Hf O Hf O O Hf O O O O O Hf O Hf O O O O Hf O O O O Hf O O Hf O O Hf Hf O O Hf O Hf Hf O Hf O O O Hf O O O Hf O O O O O O Hf Hf O O O O Hg O Hg O O Ta Hg O Hg O Hg Ta O Hg O O", "tags": "0101000011111101111111011001100100101110100001111000001000010100110100101212211221211221122211122111212111112212111122111222121212212212221212221111111111111111111", "positions_angstrom": [[3.743, 9.258, 7.137], [5.37, 3.728, 10.638], [0.996, 9.025, 6.296], [3.653, 1.737, 10.797], [5.669, 6.847, 7.303], [3.729, 0.395, 7.351], [1.188, 6.043, 5.976], [9.689, 3.949, 5.745], [7.276, 9.534, 11.943], [3.306, 6.624, 14.213], [9.953, 3.872, 12.56], [8.727, 1.269, 9.206], [1.401, 8.437, 10.521], [1.533, 3.944, 10.469], [6.398, 7.084, 8.728], [5.941, 7.758, 13.516], [1.564, 8.284, 13.235], [0.858, 4.444, 13.141], [0.264, 4.577, 9.747], [8.913, 10.414, 10.032], [5.376, 5.063, 12.846], [4.879, -0.425, 12.768], [3.985, 4.706, 6.098], [8.996, 1.406, 12.592], [2.146, 1.094, 10.818], [5.349, 4.508, 5.172], [6.988, 3.467, 7.005], [8.851, 2.523, 10.256], [3.984, 1.064, 16.306], [10.188, 5.199, 8.41], [9.614, 4.097, 7.372], [9.927, 9.185, 12.102], [8.946, 6.193, 8.695], [3.477, 3.138, 6.336], [1.76, 4.812, 11.815], [4.702, 2.614, 8.418], [6.349, 4.547, 11.628], [6.265, 9.31, 13.161], [4.188, 2.994, 9.877], [4.295, 1.884, 7.033], [8.853, 2.836, 11.882], [2.595, 9.152, 5.988], [4.532, 5.652, 7.348], [8.241, 4.316, 5.039], [0.747, 9.041, 7.906], [2.907, 3.974, 9.635], [1.756, 7.107, 14.332], [8.386, 7.907, 10.373], [9.395, 4.353, 16.355], [8.18, 1.117, 6.001], [0.695, 7.567, 5.629], [9.844, 1.242, 8.011], [0.072, 10.287, 5.807], [0.232, 5.026, 5.159], [1.924, 0.249, 9.468], [2.716, 5.594, 5.572], [6.854, 4.629, 5.854], [5.634, 1.477, 6.221], [7.288, 1.22, 8.412], [7.432, 3.524, 12.234], [9.772, 1.103, 6.359], [8.623, 9.289, 11.135], [5.046, 8.304, 6.8], [3.22, 8.6, 8.53], [7.154, 5.654, 10.765], [7.699, 6.68, 9.627], [6.85, 6.189, 6.364], [1.804, 9.165, 9.13], [0.929, 5.877, 7.587], [10.278, 2.436, 5.561], [1.036, 9.107, 11.974], [7.044, 1.832, 6.916], [9.096, 7.404, 16.184], [2.476, 2.477, 21.771], [4.858, 0.806, 18.433], [1.228, 5.969, 23.358], [5.331, 4.224, 23.781], [7.012, 5.681, 14.986], [2.137, 9.381, 19.624], [0.081, 4.22, 23.784], [1.228, 2.471, 23.357], [3.636, 0.759, 20.075], [7.726, 2.471, 21.772], [3.972, 5.978, 18.268], [6.343, 0.713, 19.899], [9.139, 7.719, 22.253], [6.478, 2.472, 23.358], [3.7, 4.227, 20.135], [2.256, 2.482, 19.676], [0.083, 7.72, 23.778], [3.89, 7.723, 22.253], [5.005, 9.473, 21.968], [1.112, 0.686, 19.853], [5.074, 4.176, 18.49], [8.905, 2.402, 18.23], [0.083, 0.722, 23.78], [7.725, 5.975, 21.771], [8.889, 0.633, 20.101], [1.406, 7.616, 15.824], [4.794, 7.928, 18.259], [2.524, 4.225, 23.73], [7.736, 6.038, 19.681], [-0.246, 5.968, 21.968], [6.833, 5.472, 17.769], [3.61, 7.764, 20.092], [0.756, 5.837, 13.972], [7.477, 9.435, 19.64], [8.756, 7.8, 20.173], [-0.244, 2.472, 21.967], [2.474, 9.471, 21.77], [6.018, 9.608, 18.017], [9.14, 4.22, 22.254], [-0.072, 0.73, 16.185], [3.65, 2.641, 18.237], [-0.359, 0.716, 18.427], [1.173, 7.504, 19.394], [7.775, 0.725, 23.729], [1.226, 9.47, 23.355], [0.239, 7.558, 17.476], [0.922, 2.442, 18.062], [3.5, 9.503, 18.155], [9.14, 0.722, 22.254], [5.332, 0.722, 23.783], [6.476, 5.972, 23.356], [7.488, 2.438, 19.66], [2.525, 7.722, 23.728], [2.397, 5.905, 19.653], [2.524, 0.724, 23.723], [6.391, 4.248, 19.95], [7.772, 4.223, 23.726], [3.89, 4.223, 22.254], [6.347, 7.588, 19.498], [7.775, 7.722, 23.73], [7.724, 9.473, 21.772], [-0.324, 4.076, 18.372], [5.004, 2.472, 21.969], [2.475, 5.972, 21.771], [5.333, 7.725, 23.78], [6.135, 2.447, 18.073], [-0.248, 9.471, 21.968], [8.683, 9.69, 17.982], [3.892, 0.722, 22.252], [6.478, 9.472, 23.359], [5.004, 5.974, 21.966], [1.767, 3.34, 13.954], [1.148, 4.26, 19.849], [4.558, 4.689, 15.626], [4.373, 0.34, 14.513], [1.2, 5.567, 17.653], [1.96, 0.938, 16.229], [6.885, 10.093, 14.451], [0.773, 9.47, 17.997], [8.214, 5.746, 16.431], [7.776, 9.684, 16.17], [1.178, 2.395, 10.838], [3.724, 3.889, 13.419], [5.157, 7.476, 16.242], [9.675, 1.179, 14.413], [5.236, 6.431, 14.728], [1.747, 0.096, 12.04], [2.661, 4.908, 16.375], [9.288, 6.078, 18.293], [8.92, 4.212, 20.059]]}, "run_times": ["melt and quench of 2 cells with the learned potential PET-MAD, 64 runs (163 atoms): 2,090 to 4,747 s each on 4 vCPUs (AMD EPYC, Intel Xeon).", "r²SCAN relaxation, 121 runs (163 atoms): 178 to 1,068 s each on 16 vCPUs (AMD EPYC, Intel Xeon).", "HSE06 single point, 3 runs (163 atoms): 569 to 988 s each on 16 vCPUs (AMD EPYC, Intel Xeon)."]}